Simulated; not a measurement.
{"material": "amorphous SiO₂/largely crystalline HfO₂ with an oxide layer of 50% Mg and 50% V, at 3.6×10¹⁴ cations/cm²", "family": "thinner and thicker dipole layers between amorphous silica and largely crystalline hafnia", "design": {"dopant": "V", "codopant": "Mg", "share": 50, "cations": 4}, "added_cations_1e14_per_cm2": {"Mg": 1.81, "V": 1.81}, "method": "Learned potentials made this structure. NEP89 quenched the two films, and PET-MAD relaxed them, and then, with every mass set to 25 u, melted the middle of the stack at 5000 K, held it at 3200 K for 4.5 ps, cooled it to 1400 K in 9 ps and then to 100 K, and relaxed it. r²SCAN at 500 eV (PAW, Γ point, dipole correction) then relaxed it for up to 12 steps, towards 0.12 eV/Å. Atoms tagged 0 stayed where the potentials put them, and those tagged 2 moved as one body. The undoped stacks' and crystalline oxides' values were calculated beforehand in the DFT code, with the same PAW files. A threshold shift is the vacuum step of a blank, which is the same stack with a layer of HfO₂, less this stack's. The blank's layer has as many cations as this one. What HSE06 adds to the blank is taken from a blank with eight. No cell was tested for whether bonds still join the silica to the hafnia.", "check_against_measurements": "At this dose the method failed its check. With La, Al and Y, mean shifts from the blank were 0.165 V off, where predicting no shift gives 0.166, though the three came out in the measured order. From the stack with no layer, which wasn't the check's zero, they were 0.05 V off. The measured values were interpolated or scaled from other doses, and the other elements and quantities are unchecked at this one. Measured with Mg alone, in other stacks: −0.2 V (Ritzenthaler et al., ICICDT 2015) and −0.5 V (Sato et al., VLSI Symposium 2008), both at unknown doses. No measured shift was compared for V.", "limits": "There is no silicon channel, gate metal or fixed charge, and the layer was put at the interface by hand. The potentials have no explicit long-range electrostatics. PET-MAD's energies favour large dipoles more than r²SCAN's do, so it probably exaggerates differences between layers. The slab's free faces can set its gap. The melt's height is fixed by an assumed volume for each oxide, which the added thickness mostly repeats.", "note": "This is one small glass. Its step scatters from glass to glass by 0.6 to 1.2 V, depending on the layer, so only the mean of many is a prediction. A state's shares are as the DFT code divides it among the atoms, and another division would give other shares.", "zero_of_the_shifts": "The blank only adds HfO₂ to HfO₂, which should shift nothing, yet its vacuum step lies 0.21 ± 0.05 V from that of the stack with no layer, for an unknown cause. So the zero of these shifts is unsure by about that much, and those from the blank were mostly more negative than the measured ones. This layer's mean shift is negative from the blank and positive from the stack with no layer, so the calculation doesn't show which way it moves a threshold.", "threshold_shift_of_all_cells_V": {"mean": -0.188, "standard_error": 0.069, "cells": 125, "mean_from_the_stack_with_no_layer": 0.022}, "r2SCAN": {"vacuum_step_hafnia_less_silica_eV": -1.365, "slab_gap_eV": 2.176, "highest_filled_state_shares": {"O": 0.96, "Si": 0.04, "Hf": 0.0, "Mg": 0.0, "V": 0.0}, "lowest_empty_state_shares": {"O": 0.26, "Si": 0.0, "Hf": 0.04, "Mg": 0.0, "V": 0.7}, "threshold_shift_V": -0.026, "largest_force_left_eV_per_angstrom": 0.061, "dopants": {"Mg": {"effective_coordination_number": 4.84, "oxygen_bond_angstrom": 2.067, "share_of_its_oxygens_on_Si": 0.6, "share_of_its_oxygens_on_Hf": 0.6}, "V": {"effective_coordination_number": 3.86, "oxygen_bond_angstrom": 1.733, "share_of_its_oxygens_on_Si": 0.11, "share_of_its_oxygens_on_Hf": 0.78}}, "Si_O_Si_bridges": 44, "oxygens_on_one_Si": 9, "O_O_bonds": 0}, "structure_from_the_learned_potentials": {"cell_angstrom": [10.5, 10.5, 28.0], "elements": "O O O O O O O O O O Si O O Si O Si O Si Si Si O O Si O Si Si O O O O O O O O O Si Si Si Si O O O O Si Si Si Si O O O O O O Si O Si Si Si O Si Si O O O Si O O O O O O O O O Hf O O Hf O O O O Hf Hf O Hf Hf O O O O O O O Hf Hf Hf O O O Hf O O O O Hf O O O O O Hf Hf O O O O Hf O O O Hf Hf O O Hf Hf O O O Hf O Hf O O Hf Hf O Hf O Hf O O O O O O O Mg O V Mg O V O", "tags": "11111101011001100110110011000111111010000000110010101101010001010100000021221212222211112112111112211221111222121222221121212211222221111121221111111111111", "positions_angstrom": [[10.411, 5.936, 13.79], [3.766, 6.066, 10.571], [9.177, 9.885, 10.795], [0.81, 0.801, 10.406], [10.129, 3.595, 10.394], [10.331, 2.436, 15.099], [4.453, 9.65, 6.839], [1.134, 0.352, 14.351], [8.537, 1.467, 6.39], [9.508, 6.011, 11.258], [2.824, 6.275, 11.9], [7.376, 3.233, 5.077], [0.946, 4.693, 7.079], [2.908, 3.369, 12.58], [5.792, 0.033, 10.627], [6.876, 3.673, 9.001], [5.668, 2.308, 6.602], [5.817, 9.217, 11.545], [0.896, 2.471, 10.439], [7.638, 4.477, 6.118], [7.666, 4.588, 10.073], [6.952, 2.115, 9.502], [7.037, 1.801, 5.863], [3.736, 7.984, 8.898], [0.833, 1.911, 13.892], [10.263, 10.292, 9.66], [4.227, 7.091, 6.491], [0.634, 2.072, 6.671], [2.06, 8.692, 6.972], [8.907, 0.034, 13.518], [2.404, 4.89, 12.594], [5.633, 7.862, 10.695], [7.234, 8.985, 12.269], [10.47, 2.195, 12.587], [8.868, 6.212, 15.925], [10.15, 5.696, 7.103], [10.402, 6.765, 12.363], [1.544, 3.213, 7.408], [5.978, 0.838, 9.25], [6.539, 0.26, 5.486], [0.088, 8.867, 8.805], [5.784, 6.479, 8.468], [7.687, 3.846, 7.616], [4.573, 2.698, 7.728], [4.171, 8.344, 13.803], [4.761, 7.01, 9.655], [0.469, 8.68, 7.223], [9.09, 5.178, 5.978], [4.652, 9.395, 12.667], [5.279, 3.87, 8.643], [6.144, 0.382, 14.657], [10.352, 9.984, 6.447], [2.272, 2.69, 11.296], [8.768, 9.469, 12.299], [9.738, 0.863, 8.578], [10.389, 6.349, 15.374], [5.798, 6.813, 6.861], [9.281, 4.946, 10.042], [4.536, 1.378, 8.684], [9.944, 0.983, 6.977], [3.575, 8.362, 7.309], [5.32, 7.915, 14.825], [6.461, 5.6, 6.032], [2.339, 2.592, 13.91], [6.073, 9.755, 6.702], [4.543, 3.439, 12.536], [9.519, 5.755, 8.596], [6.605, 8.215, 6.55], [3.15, 3.108, 7.068], [6.627, 10.364, 8.118], [1.504, 2.949, 8.996], [10.481, 7.232, 6.706], [4.712, 1.354, 21.105], [1.1, 0.439, 17.094], [1.21, 8.075, 22.495], [1.207, 9.329, 20.912], [7.912, 8.619, 15.028], [6.458, 5.491, 21.394], [7.243, 3.029, 13.023], [1.212, 6.604, 21.107], [6.458, 4.116, 22.865], [8.206, 9.331, 20.912], [9.959, 5.492, 21.395], [4.711, 2.824, 22.496], [2.948, 8.872, 14.741], [1.098, 4.83, 18.44], [2.606, 0.17, 15.788], [8.347, 1.526, 18.394], [8.209, 6.606, 21.105], [8.512, 3.938, 17.622], [3.056, 0.017, 19.326], [1.213, 4.078, 20.915], [6.435, 6.064, 16.814], [4.041, 1.361, 16.204], [2.339, 7.496, 16.457], [1.346, 9.641, 18.725], [9.799, 1.86, 16.986], [2.961, 1.676, 22.922], [2.959, 4.117, 22.873], [7.863, 1.718, 15.7], [7.45, 3.162, 19.022], [9.955, 1.677, 22.922], [2.961, 6.927, 22.923], [4.904, 7.667, 18.641], [6.567, 5.623, 13.495], [6.92, 6.841, 15.075], [10.047, 10.328, 19.268], [6.459, 9.367, 22.87], [8.21, 1.359, 21.096], [4.71, 6.606, 21.103], [9.931, 5.596, 19.189], [9.957, 0.241, 21.396], [5.853, 2.105, 16.168], [6.458, 6.925, 22.922], [9.959, 6.927, 22.921], [4.716, 9.33, 20.91], [4.707, 4.079, 20.914], [2.959, 0.241, 21.395], [1.365, 7.756, 18.166], [0.626, 3.042, 17.957], [1.208, 1.354, 21.112], [4.782, 5.796, 18.227], [4.711, 8.075, 22.494], [9.13, 10.294, 16.576], [2.96, 9.368, 22.864], [8.209, 2.825, 22.491], [4.75, 9.572, 18.715], [6.661, 5.282, 19.21], [8.21, 4.083, 20.909], [6.464, 1.674, 22.919], [8.209, 8.076, 22.496], [9.958, 4.119, 22.866], [6.462, 0.239, 21.394], [2.978, 5.276, 19.135], [6.481, 10.022, 17.032], [8.227, 6.025, 17.995], [8.2, 9.873, 18.559], [8.254, 7.952, 18.239], [1.209, 2.827, 22.499], [3.197, 9.268, 17.187], [2.96, 5.489, 21.399], [9.954, 9.368, 22.867], [0.519, 7.867, 15.411], [3.661, 6.094, 16.619], [1.386, 7.025, 11.722], [5.569, 3.697, 15.055], [3.679, 7.029, 13.025], [5.804, 2.934, 17.95], [10.063, 9.508, 14.858], [9.747, 8.222, 12.762], [7.383, 10.23, 15.552], [8.758, 2.016, 13.722], [0.912, 5.64, 16.458], [5.985, 3.99, 13.425], [6.402, 0.018, 19.351]]}, "structure_after_r2SCAN": {"cell_angstrom": [10.5, 10.5, 28.0], "elements": "O O O O O O O O O O Si O O Si O Si O Si Si Si O O Si O Si Si O O O O O O O O O Si Si Si Si O O O O Si Si Si Si O O O O O O Si O Si Si Si O Si Si O O O Si O O O O O O O O O Hf O O Hf O O O O Hf Hf O Hf Hf O O O O O O O Hf Hf Hf O O O Hf O O O O Hf O O O O O Hf Hf O O O O Hf O O O Hf Hf O O Hf Hf O O O Hf O Hf O O Hf Hf O Hf O Hf O O O O O O O Mg O V Mg O V O", "tags": "11111101011001100110110011000111111010000000110010101101010001010100000021221212222211112112111112211221111222121222221121212211222221111121221111111111111", "positions_angstrom": [[10.651, 5.882, 13.65], [3.879, 6.006, 10.511], [9.247, 9.938, 10.756], [0.96, 0.748, 10.308], [10.183, 3.589, 10.404], [10.68, 2.385, 14.814], [4.453, 9.65, 6.839], [1.456, 0.267, 14.102], [8.537, 1.467, 6.39], [9.586, 6.016, 11.204], [2.969, 6.192, 11.844], [7.376, 3.233, 5.077], [0.946, 4.693, 7.079], [3.222, 3.317, 12.385], [5.88, 0.047, 10.636], [6.876, 3.673, 9.001], [5.668, 2.308, 6.602], [5.958, 9.206, 11.496], [0.997, 2.436, 10.499], [7.638, 4.477, 6.118], [7.696, 4.567, 10.078], [6.954, 2.116, 9.49], [7.037, 1.801, 5.863], [3.736, 7.984, 8.898], [1.199, 1.823, 13.652], [10.338, 10.306, 9.622], [4.227, 7.091, 6.491], [0.634, 2.072, 6.671], [2.06, 8.692, 6.972], [9.15, 0.02, 13.421], [2.596, 4.793, 12.532], [5.712, 7.87, 10.645], [7.381, 8.949, 12.215], [10.86, 2.159, 12.314], [9.186, 6.177, 15.766], [10.15, 5.696, 7.103], [10.564, 6.73, 12.247], [1.544, 3.213, 7.408], [5.978, 0.838, 9.25], [6.539, 0.26, 5.486], [0.088, 8.867, 8.805], [5.784, 6.479, 8.468], [7.687, 3.846, 7.616], [4.573, 2.698, 7.728], [4.403, 8.242, 13.697], [4.797, 7.029, 9.633], [0.469, 8.68, 7.223], [9.09, 5.178, 5.978], [4.803, 9.366, 12.62], [5.279, 3.87, 8.643], [6.511, 0.388, 14.42], [10.352, 9.984, 6.447], [2.539, 2.65, 11.122], [8.916, 9.431, 12.23], [9.738, 0.863, 8.578], [10.704, 6.304, 15.226], [5.798, 6.813, 6.861], [9.319, 4.913, 10.025], [4.536, 1.378, 8.684], [9.944, 0.983, 6.977], [3.575, 8.362, 7.309], [5.614, 7.838, 14.65], [6.461, 5.6, 6.032], [2.719, 2.459, 13.707], [6.073, 9.755, 6.702], [4.846, 3.479, 12.295], [9.519, 5.755, 8.596], [6.605, 8.215, 6.55], [3.15, 3.108, 7.068], [6.627, 10.364, 8.118], [1.504, 2.949, 8.996], [10.481, 7.232, 6.706], [5.116, 1.375, 20.865], [1.456, 0.458, 16.848], [1.614, 8.097, 22.254], [1.611, 9.35, 20.671], [8.232, 8.588, 14.868], [6.863, 5.512, 21.154], [7.568, 3.006, 12.781], [1.616, 6.625, 20.867], [6.862, 4.137, 22.624], [8.61, 9.352, 20.672], [10.364, 5.514, 21.154], [5.116, 2.845, 22.256], [3.203, 8.794, 14.631], [1.487, 4.778, 18.274], [2.955, 0.157, 15.567], [8.723, 1.524, 18.147], [8.613, 6.628, 20.864], [8.89, 3.935, 17.404], [3.451, 0.069, 19.095], [1.617, 4.099, 20.674], [6.779, 6.041, 16.62], [4.432, 1.282, 16.026], [2.648, 7.472, 16.297], [1.74, 9.679, 18.501], [10.162, 1.861, 16.75], [3.366, 1.697, 22.682], [3.363, 4.138, 22.633], [8.218, 1.736, 15.468], [7.836, 3.15, 18.802], [10.359, 1.699, 22.682], [3.366, 6.949, 22.682], [5.298, 7.709, 18.388], [6.906, 5.597, 13.31], [7.244, 6.814, 14.889], [10.433, 10.368, 19.028], [6.863, 9.389, 22.63], [8.614, 1.38, 20.856], [5.114, 6.627, 20.863], [10.32, 5.591, 18.965], [10.361, 0.262, 21.155], [6.224, 2.073, 15.974], [6.862, 6.946, 22.681], [10.364, 6.948, 22.68], [5.12, 9.352, 20.669], [5.111, 4.1, 20.673], [3.363, 0.263, 21.154], [1.715, 7.783, 18.009], [1.006, 3.013, 17.736], [1.613, 1.375, 20.871], [5.156, 5.825, 18.018], [5.115, 8.096, 22.254], [9.496, 10.301, 16.339], [3.364, 9.39, 22.623], [8.614, 2.846, 22.25], [5.128, 9.612, 18.472], [7.042, 5.285, 18.997], [8.614, 4.104, 20.668], [6.868, 1.696, 22.679], [8.613, 8.097, 22.255], [10.362, 4.14, 22.626], [6.866, 0.26, 21.154], [3.362, 5.294, 18.932], [6.839, 10.083, 16.795], [8.598, 6.024, 17.813], [8.588, 9.875, 18.335], [8.625, 7.964, 17.976], [1.614, 2.848, 22.258], [3.511, 9.28, 16.999], [3.365, 5.51, 21.159], [10.359, 9.39, 22.627], [0.818, 7.818, 15.25], [3.996, 6.099, 16.439], [1.548, 6.952, 11.62], [5.902, 3.63, 14.803], [3.853, 6.937, 12.955], [6.191, 2.931, 17.733], [10.413, 9.461, 14.661], [9.943, 8.205, 12.653], [7.753, 10.239, 15.312], [9.075, 2.019, 13.524], [1.252, 5.604, 16.287], [6.314, 3.974, 13.185], [6.798, 0.028, 19.119]]}, "run_times": ["melt and quench of 2 cells with the learned potential PET-MAD, 64 runs (155 atoms): 1,816 to 5,618 s each on 4 vCPUs (AMD EPYC, Intel Xeon).", "r²SCAN relaxation, 128 runs (155 atoms): 90 to 798 s each on 16 vCPUs (AMD EPYC, Intel Xeon).", "HSE06 single point, 4 runs (155 atoms): 434 to 780 s each on 16 vCPUs (AMD EPYC)."]}